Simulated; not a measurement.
{"material": "Pm-3m Sc₃InN(100) on Pm-3m Ti₃InN(100)", "family": "joints between two conductors", "design": {"substrate": "Ti3InN", "film": "Sc3InN", "fit": 1}, "method": "One abrupt interface between two stoichiometric slabs in vacuum, at 0 K, with the film strained to the substrate. Indices are on the axes of each space group's standard setting. Each crystal was relaxed beforehand in r²SCAN+rVV10 in VASP. The learned potential PET-MAD ranked its faces and endings, and with D3 chose the arrangement, and but for magnetic metals and some other magnets set the film's thinning and inner displacements and each slab's far face, which DFT holds as they are. r²SCAN+rVV10 in our DFT code (PAW, 480 eV, dipole correction) relaxed up to 6 Å on each side of the interface, and the same atoms of each slab alone, for up to three pairs of endings. The values are those of the pair with the highest work of separation less the cost of its two cuts, which is the potential's less what the bare slabs gain in DFT.", "check_against_measurements": {"summary": "The works were compared with published values for 30 pairs. The 6 pairs of solid elements, whose values rest on estimated surface energies, were 0.27 J/m² off (root mean square), but the 24 of a metal on a carbide, nitride or boride, mostly measured as liquid drops and then raised by 28% (the median by which the solid metals' calculated surface energies exceed their liquids' measured surface tensions), were 1.3 J/m² too high on average, and their differences hardly beat predicting none (1.15 against 1.26 J/m²). The work functions of 41 faces, nearly all of elements, were 0.31 eV off, and 0.11 eV too low on average. Works between other compounds, and the distance, are unchecked. About a fifth of the library was added after this comparison: most of its magnets, ordered alloys and semimetals, every crystal of over 24 atoms, and those with Pr, Nd or a noble gas.", "properties": {"work of separation": {"bar": "missed, with an error in a change of 1.18 J/m², against a bar of 0.45 and 1.44 for predicting no change", "least_change_taken_as_resolved": "1.45 J/m²"}, "contact potential": {"bar": "missed, with an error in a change of 0.41 eV, against a bar of 0.30 and 0.82 for predicting no change", "least_change_taken_as_resolved": "0.45 eV"}}}, "warnings": ["Nothing tests how far the two crystals would react in time, or whether this interface could be grown. Other faces, endings or oxygen contents can give very different values."], "caution": "Some of these results are doubtful; see the notes after them.", "substrate": {"formula": "Ti3InN", "space_group": "Pm-3m", "lattice_lengths_A": [4.179, 4.179, 4.179], "face": "(100)", "cells_in_the_ending": 1, "outer_planes_before_relaxing": "Ti₂N, TiIn at 2.1 Å", "on_the_relaxed_bare_face": "each element's outermost atom lies at a depth of 0.0 Å for N, 0.3 Å for Ti and 2.2 Å for In", "bare_work_function_eV": 3.65}, "film": {"formula": "Sc3InN", "space_group": "Pm-3m", "lattice_lengths_A": [4.453, 4.453, 4.453], "face": "(100)", "cells_in_the_ending": 1, "outer_planes_before_relaxing": "Sc₂N, ScIn at 2.2 Å", "on_the_relaxed_bare_face": "each element's outermost atom lies at a depth of 0.0 Å for Sc, 0.1 Å for N and 2.2 Å for In", "note": "The lattice lengths are the unstrained crystal's, and the bare levels the strained film's.", "bare_work_function_eV": 3.43}, "fit": "4 cells of Sc₃InN(100) on 5 of Ti₃InN(100), with [001] along [012], in 87.3 Å² and 135 atoms; the film is strained by +4.9% and +4.9% in the plane and −3.0% along its normal", "values": {"work_of_separation_J_per_m2": 2.74, "shortest_distance_across_A": 1.98, "contact_potential_eV": -0.22}, "standard_errors": {}, "definitions": {"work_of_separation_J_per_m2": "The energy to part the interface into two relaxed slabs, with the film still strained.", "shortest_distance_across_A": "The shortest distance between an atom of the substrate and one of the film.", "contact_potential_eV": "The film's work function less the substrate's, on the bare faces that join."}, "search": ["the learned potential PET-MAD, with D3's dispersion, relaxed 32 placings of 4 pairs of endings, and has a work of separation of 3.07 J/m² for this one", "Ti₃InN ends, before relaxing and in one cell of its face, in Ti₂N, TiIn at 2.1 Å", "Sc₃InN ends, before relaxing and in one cell of its face, in Sc₂N, ScIn at 2.2 Å"], "other_endings": ["in the same DFT with Ti₃InN ending in TiIn, Ti₂N at 2.1 Å, which ranks 0.58 J/m² behind: contact potential −0.91 eV and work of separation 2.13 J/m², with a bare work function of 4.33 eV for Ti₃InN and N–Ti nearest across (its joined cell's furthest atom, of N, moved 0.38 Å)", "in the same DFT with Sc₃InN ending in ScIn, Sc₂N at 2.2 Å, which ranks 0.83 J/m² behind: contact potential −0.20 eV and work of separation 1.92 J/m², with a bare work function of 3.45 eV for Sc₃InN and Sc–N nearest across (its joined cell's furthest atom, of Sc, moved 0.45 Å)"], "bonding": "shortest distance across 1.98 Å (N–Ti, the film's atom first); contacts within 1.17 times their covalent radii and 0.7 Å of both atoms' shortest: N–Ti 3.4 per nm² at 1.98–2.08 Å, Sc–N 4.6 per nm² at 2.19–2.25 Å, Sc–Ti 9.2 per nm² at 2.86–3.14 Å", "structure": {"cell_A": [[4.179, 8.357, 0.0], [-8.357, 4.179, 0.0], [0.0, 0.0, 38.4]], "symbols": "Ti In Ti Ti N Ti In Ti Ti N Ti In Ti Ti N Ti In Ti Ti N Ti In Ti Ti N Ti In Ti Ti N Ti In Ti Ti N Ti In Ti Ti N Ti In Ti Ti N Ti In Ti Ti N Ti In Ti Ti N Ti In Ti Ti N Ti In Ti Ti N Ti In Ti Ti N Ti In Ti Ti N Sc In Sc Sc N Sc In Sc Sc N Sc In Sc Sc N Sc In Sc Sc N Sc In Sc Sc N Sc In Sc Sc N Sc In Sc Sc N Sc In Sc Sc N Sc In Sc Sc N Sc In Sc Sc N Sc In Sc Sc N Sc In Sc Sc N", "substrate_atoms": 75, "positions_from_the_learned_potential_A": [[-2.09, 6.27, 7.53], [-4.18, 4.18, 7.34], [-4.18, 6.27, 9.46], [-2.09, 4.18, 9.46], [-2.09, 6.27, 9.58], [-2.09, 6.27, 11.62], [-4.18, 4.18, 11.61], [-4.2, 6.26, 13.71], [-2.08, 4.19, 13.66], [-2.1, 6.27, 13.68], [-2.04, 6.2, 15.75], [-4.2, 4.13, 15.74], [-4.11, 6.04, 17.76], [-2.13, 4.14, 17.88], [-2.08, 6.31, 17.85], [-2.09, 10.45, 7.53], [-4.18, 8.35, 7.34], [-4.18, 10.45, 9.46], [-2.09, 8.36, 9.46], [-2.09, 10.45, 9.58], [-2.09, 10.45, 11.62], [-4.18, 8.36, 11.61], [-4.18, 10.46, 13.72], [-2.06, 8.34, 13.71], [-2.11, 10.44, 13.68], [-2.06, 10.49, 15.74], [-4.17, 8.34, 15.73], [-4.23, 10.62, 17.64], [-2.17, 8.43, 17.73], [-2.16, 10.5, 17.84], [-6.27, 6.27, 7.53], [-4.18, 12.53, 7.34], [-0.0, 2.09, 9.46], [-6.27, 4.18, 9.46], [-6.27, 6.27, 9.58], [-6.26, 6.27, 11.62], [0.0, 0.0, 11.61], [0.01, 2.1, 13.68], [-6.26, 4.18, 13.67], [-6.27, 6.28, 13.72], [-6.24, 6.32, 15.84], [0.04, 0.08, 15.73], [0.1, 2.28, 17.87], [-6.37, 4.2, 18.25], [-6.15, 6.33, 17.99], [2.09, 6.27, 7.53], [-0.0, 4.18, 7.34], [-0.0, 6.27, 9.46], [-6.27, 8.36, 9.46], [2.09, 6.27, 9.58], [2.09, 6.27, 11.62], [0.0, 4.18, 11.61], [0.0, 6.25, 13.69], [2.09, 4.19, 13.69], [2.1, 6.28, 13.73], [2.05, 6.19, 15.84], [0.0, 4.2, 15.76], [-0.04, 6.16, 18.24], [-5.52, 8.34, 18.32], [2.08, 6.15, 17.95], [-2.09, 2.09, 7.53], [-0.0, 8.35, 7.34], [-0.0, 10.45, 9.46], [2.09, 8.36, 9.46], [-2.09, 2.09, 9.58], [-2.09, 2.09, 11.62], [0.0, 8.36, 11.61], [-0.02, 10.44, 13.66], [2.07, 8.36, 13.69], [-2.09, 2.09, 13.63], [-2.1, 2.11, 15.64], [0.01, 8.33, 15.8], [0.01, 10.39, 17.98], [2.11, 8.32, 17.85], [-1.99, 2.03, 17.63], [-2.45, 2.09, 31.06], [-1.4, 9.41, 30.91], [-4.53, 3.14, 28.96], [0.68, 8.36, 28.96], [-2.45, 2.09, 28.98], [-2.45, 2.09, 26.83], [-1.4, 9.41, 26.79], [-4.54, 3.14, 24.68], [0.69, 8.36, 24.68], [-2.45, 2.09, 24.68], [-2.41, 2.09, 22.54], [-1.46, 9.38, 22.6], [-4.15, 3.63, 20.35], [0.36, 8.65, 20.32], [-2.57, 2.16, 20.49], [-0.36, 6.27, 31.06], [-3.49, 5.23, 30.91], [-2.44, 7.32, 28.96], [-1.4, 4.18, 28.96], [-0.36, 6.27, 28.98], [-0.36, 6.27, 26.83], [-3.49, 5.23, 26.79], [-2.45, 7.32, 24.68], [-1.4, 4.18, 24.68], [-0.36, 6.27, 24.68], [-0.28, 6.27, 22.46], [-3.46, 5.35, 22.61], [-2.35, 6.65, 20.01], [-0.85, 3.91, 20.35], [-0.15, 6.23, 20.28], [-6.63, 4.18, 31.06], [2.77, 7.32, 30.91], [-0.35, 1.05, 28.96], [-3.49, 10.45, 28.96], [-6.63, 4.18, 28.98], [-6.62, 4.18, 26.83], [2.78, 7.32, 26.79], [-0.36, 1.05, 24.68], [-3.49, 10.45, 24.68], [-6.62, 4.18, 24.68], [-6.6, 4.14, 22.46], [2.81, 7.36, 22.66], [-0.48, 0.7, 20.25], [-2.69, 10.32, 20.0], [-6.47, 4.14, 20.29], [-4.54, 8.36, 31.06], [0.69, 3.14, 30.91], [1.74, 5.23, 28.96], [-5.58, 6.27, 28.96], [-4.54, 8.36, 28.98], [-4.54, 8.36, 26.83], [0.69, 3.14, 26.79], [1.73, 5.23, 24.68], [-5.58, 6.27, 24.68], [-4.54, 8.36, 24.68], [-4.69, 8.4, 22.33], [0.69, 3.05, 22.69], [2.08, 6.11, 20.15], [-6.03, 6.32, 20.2], [-5.35, 8.38, 20.31]], "relaxed_positions_A": [[-2.09, 6.27, 7.53], [-4.18, 4.18, 7.34], [-4.18, 6.27, 9.46], [-2.09, 4.18, 9.46], [-2.09, 6.27, 9.58], [-2.09, 6.27, 11.62], [-4.18, 4.18, 11.61], [-4.18, 6.27, 13.72], [-2.08, 4.18, 13.65], [-2.09, 6.26, 13.69], [-1.99, 6.17, 15.75], [-4.2, 4.14, 15.75], [-4.13, 6.11, 17.64], [-2.2, 4.14, 17.93], [-2.09, 6.27, 17.88], [-2.09, 10.45, 7.53], [-4.18, 8.35, 7.34], [-4.18, 10.45, 9.46], [-2.09, 8.36, 9.46], [-2.09, 10.45, 9.58], [-2.09, 10.45, 11.62], [-4.18, 8.36, 11.61], [-4.19, 10.46, 13.75], [-2.07, 8.35, 13.72], [-2.1, 10.45, 13.68], [-2.02, 10.53, 15.74], [-4.2, 8.34, 15.74], [-4.19, 10.56, 17.56], [-2.2, 8.38, 17.66], [-2.14, 10.48, 17.86], [-6.27, 6.27, 7.53], [-4.18, 12.53, 7.34], [-0.0, 2.09, 9.46], [-6.27, 4.18, 9.46], [-6.27, 6.27, 9.58], [-6.26, 6.27, 11.62], [0.0, 0.0, 11.61], [0.01, 2.1, 13.67], [-6.27, 4.19, 13.67], [-6.27, 6.28, 13.73], [-6.31, 6.3, 15.84], [0.02, 0.09, 15.77], [0.09, 2.3, 17.97], [-6.36, 4.22, 18.26], [-6.18, 6.35, 18.01], [2.09, 6.27, 7.53], [-0.0, 4.18, 7.34], [-0.0, 6.27, 9.46], [-6.27, 8.36, 9.46], [2.09, 6.27, 9.58], [2.09, 6.27, 11.62], [0.0, 4.18, 11.61], [0.01, 6.25, 13.69], [2.09, 4.19, 13.71], [2.09, 6.27, 13.74], [2.01, 6.23, 15.84], [0.01, 4.18, 15.83], [-0.02, 6.17, 18.25], [-5.4, 8.33, 18.39], [2.11, 6.15, 17.98], [-2.09, 2.09, 7.53], [-0.0, 8.35, 7.34], [-0.0, 10.45, 9.46], [2.09, 8.36, 9.46], [-2.09, 2.09, 9.58], [-2.09, 2.09, 11.62], [0.0, 8.36, 11.61], [-0.0, 10.44, 13.66], [2.08, 8.36, 13.69], [-2.09, 2.09, 13.68], [-2.1, 2.11, 15.73], [0.02, 8.33, 15.82], [-0.04, 10.33, 17.95], [2.18, 8.31, 17.92], [-2.05, 2.06, 17.75], [-2.38, 2.08, 31.14], [-1.34, 9.39, 31.0], [-4.47, 3.12, 29.05], [0.75, 8.34, 29.05], [-2.38, 2.08, 29.06], [-2.38, 2.08, 26.91], [-1.33, 9.39, 26.87], [-4.47, 3.13, 24.76], [0.75, 8.35, 24.76], [-2.38, 2.08, 24.76], [-2.36, 2.09, 22.65], [-1.36, 9.39, 22.66], [-4.07, 3.53, 20.38], [0.47, 8.67, 20.36], [-2.3, 2.14, 20.62], [-0.29, 6.25, 31.14], [-3.43, 5.22, 31.0], [-2.38, 7.3, 29.05], [-1.34, 4.17, 29.05], [-0.29, 6.26, 29.06], [-0.29, 6.26, 26.91], [-3.42, 5.21, 26.87], [-2.38, 7.3, 24.76], [-1.34, 4.17, 24.76], [-0.29, 6.26, 24.76], [-0.26, 6.29, 22.53], [-3.39, 5.28, 22.67], [-2.33, 6.63, 20.03], [-0.86, 3.88, 20.44], [-0.15, 6.24, 20.33], [-6.56, 4.17, 31.14], [2.84, 7.3, 31.0], [-0.29, 1.03, 29.05], [-3.43, 10.43, 29.05], [-6.56, 4.17, 29.06], [-6.56, 4.17, 26.91], [2.84, 7.3, 26.87], [-0.29, 1.04, 24.76], [-3.43, 10.44, 24.76], [-6.56, 4.17, 24.76], [-6.51, 4.12, 22.52], [2.84, 7.34, 22.73], [-0.46, 0.72, 20.39], [-2.61, 10.29, 20.0], [-6.42, 4.12, 20.33], [-4.47, 8.34, 31.14], [0.75, 3.13, 31.0], [1.8, 5.21, 29.05], [-5.52, 6.25, 29.05], [-4.47, 8.34, 29.06], [-4.47, 8.35, 26.91], [0.75, 3.13, 26.87], [1.8, 5.21, 24.76], [-5.52, 6.26, 24.76], [-4.47, 8.35, 24.76], [-4.58, 8.36, 22.43], [0.76, 3.04, 22.75], [2.06, 6.01, 20.22], [-6.01, 6.34, 20.25], [-5.17, 8.36, 20.35]], "largest_force_eV_per_A": 0.051}, "notes_on_the_results": {"warnings": ["The crystals have begun to react or mix, and the values include that. These atoms have lost at least half of their shortest bonds to their own crystal, and are bonded to the other: 2 Sc of Sc₃InN (from N to N)."]}, "run_times": ["structure search with the learned potential PET-MAD and D3 (135 atoms): 301 s on 16 vCPUs (AMD EPYC).", "r²SCAN+rVV10 relaxation of a slab in our DFT code, 7 runs (60 to 135 atoms): 56 to 488 s each on 16 vCPUs (AMD EPYC, Intel Xeon).", "r²SCAN+rVV10 single point of a slab in our DFT code, 7 runs (60 to 135 atoms): 50 to 396 s each on 16 vCPUs (AMD EPYC)."]}